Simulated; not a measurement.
{"formula": "C16H16ClMnN2O3", "space_group": "P2_1", "property": "refractive index and optical absorption", "method": {"name": "r²SCAN+rVV10 by independent particles, moved to HSE06's gap, without excitons, local fields, phonons or spin–orbit coupling", "program": "dft", "known_error": "We have no test on magnets, and in our tests on 54 other crystals with direct gaps over 1.2 eV, it missed the refractive index measured below the gap by 3% on average."}, "notes": ["In a magnet one shift for all transitions is crude, and those within an ion's own shell, which colour many such crystals, are missing.", "The onsets share the error of HSE06's gap. In our tests on 44 magnetic insulators of 3d metals, HSE06 missed the measured gap, mostly an edge of absorption, by 0.7 eV on average, and was usually too wide.", "Coordinates of k are in the reciprocal axes of the conventional cell.", "The remaining notes are on the crystal's structure and ground state.", "Without a U, the gap in r²SCAN+rVV10 of a compound with moments on an open d shell can be several times too narrow.", "r²SCAN+rVV10 can choose the wrong magnetic order, or give one to a crystal that really has none."], "values": {"refractive_index_at_long_wavelengths": 1.83, "electronic_permittivity": 3.36, "refractive_index_at_589_nm": 1.9, "refractive_index_at_589_nm_by_polarisation": {"at 20° from a": 1.66, "along b": 1.91, "at 34° from c": 2.1}, "birefringence_at_long_wavelengths": 0.391, "birefringence_at_589_nm": 0.444, "abbe_number": 17, "onset_of_direct_absorption_at_1_per_μm_eV": 3.04, "onset_above_band_gap_eV": 0.0, "onset_of_direct_absorption_at_10_per_μm_eV": 4.19, "direct_absorption_at_589_nm_per_μm": 0, "efficiency_of_an_ideal_solar_cell_0.5_μm_thick_by_direct_absorption_percent": 1.8}, "structure": {"cell": {"a": 10.218, "b": 6.585, "c": 11.558, "beta": 104.72}, "sites": [["N", "2a", 0.1078, -0.0031, 0.283], ["N", "2a", 0.3076, 0.0458, 0.474], ["H", "2a", 0.0037, 0.8572, 0.1293], ["H", "2a", 0.0554, 0.5572, 0.5263], ["H", "2a", 0.0566, 0.0371, 0.5855], ["H", "2a", 0.1235, 0.7509, 0.397], ["H", "2a", 0.1393, 0.5079, 0.0367], ["H", "2a", 0.1561, 0.1449, 0.8128], ["H", "2a", 0.1758, 0.6959, 0.2657], ["H", "2a", 0.2391, 0.7066, 0.667], ["H", "2a", 0.289, 0.7866, 0.132], ["H", "2a", 0.2939, 0.1086, 0.0218], ["H", "2a", 0.3616, 0.6749, 0.8794], ["H", "2a", 0.3703, 0.7426, 0.4567], ["H", "2a", 0.3789, 0.9135, 0.3386], ["H", "2a", 0.4415, 0.9368, 0.625], ["H", "2a", 0.4848, 0.3567, 0.9553], ["H", "2a", 0.4893, 0.0747, 0.8132], ["Mn", "2a", 0.1679, 0.2359, 0.3853], ["C", "2a", 0.021, -0.002, 0.1806], ["C", "2a", 0.0572, 0.6704, 0.8722], ["C", "2a", 0.0618, 0.8529, 0.8073], ["C", "2a", 0.1406, 0.6497, 0.9888], ["C", "2a", 0.1499, 0.008, 0.8634], ["C", "2a", 0.1768, 0.811, 0.3338], ["C", "2a", 0.2248, 0.8053, 0.0425], ["C", "2a", 0.2286, 0.9855, 0.9793], ["C", "2a", 0.2936, 0.5682, 0.7001], ["C", "2a", 0.2907, 0.4087, 0.6187], ["C", "2a", 0.32, 0.8684, 0.4013], ["C", "2a", 0.3626, 0.5493, 0.819], ["C", "2a", 0.3637, 0.2277, 0.6615], ["C", "2a", 0.3726, 0.0595, 0.5849], ["C", "2a", 0.4317, 0.3704, 0.8618], ["C", "2a", 0.433, 0.2131, 0.7832], ["O", "2a", 0.0081, 0.3789, 0.3044], ["O", "2a", 0.0355, 0.1075, 0.5088], ["O", "2a", 0.222, 0.4354, 0.5071], ["Cl", "2a", 0.3105, 0.3463, 0.2529]], "relaxed_in": "r²SCAN+rVV10", "starting_structure": "a measured one from the Crystallography Open Database"}, "ground_state": {"method": "r²SCAN+rVV10", "program": "dft", "energy_above_hull_meV_per_atom": 183, "magnetic_order": "antiferromagnetic"}, "notes_on_the_results": {"notes": ["Every transition is moved up by 1.33 eV, which makes the least direct gap 3.04 eV, as in HSE06. That is also its band gap.", "The transition across r²SCAN+rVV10's least direct gap, at the zone-boundary point k = (0.5, 0.5, −0.5), is weak: its Kane energy 2|p|²/m is 0.02 eV, as a mean over polarisations. The first transition at that point whose mean Kane energy is 1 eV or more lies 2.33 eV higher.", "Up to 10 eV, the mean ε₂, smoothed by 0.1 eV, has peaks of 2.8 at 4.5 eV, 4.4 at 5.4 eV and 3.1 at 7.0 eV.", "Sunlight (AM1.5G) offers 1.6 mA/cm² above the band gap of 3.04 eV, of which a film 500 nm thick on a mirror, with no reflection at its front, absorbs 0.7. With only the radiative loss of a perfect absorber with that gap, a film's efficiency would be 1.8%."]}, "run_times": {"this_property": ["HSE06 single point with band energies (78 atoms, 12 k-points, bands at 7 k-points, spin-polarised): 3.6 min on 32 vCPUs (Intel Xeon).", "r²SCAN+rVV10 single point with independent-particle optics (78 atoms, 54 k-points, 325 bands, k·p interpolation between the k-points, spin-polarised): 6.7 min on 16 vCPUs (Intel Xeon).", "r²SCAN+rVV10 single point with independent-particle optics (78 atoms, 54 k-points, 1 k-point for the optics, 110 empty bands, spin-polarised): 8.5 min on 16 vCPUs (Intel Xeon).", "Together these used 6.0 vCPU-hours."]}}